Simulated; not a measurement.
{"formula": "Ir2P", "space_group": "Fm-3m", "property": "shifts of the vibrations at Γ with pressure", "method": {"name": "harmonic modes at Γ, from force constants by perturbation theory in r²SCAN, in cells with 2% less and more volume, with the shape and atoms relaxed", "program": "The DFT code, with our own scripts for the modes and their slopes", "known_error": "In our only test on a metal, Sb, the slope was nearly twice the measured one, while in 14 insulators without moments, half of 62 measured slopes, all under 10 cm⁻¹ per GPa, were met within 0.4."}, "notes": ["A Grüneisen parameter is −d ln ν/d ln V, and a slope is that times the frequency over the bulk modulus, both at zero pressure and 0 K.", "In our tests on 20 non-magnetic metals in r²SCAN, 1.5 times the k-points along each axis changed the highest line's Grüneisen parameter by 3% or less in 18, and by 10 and 14% in the other two.", "In our tests, two codes' Grüneisen parameters differed by up to 0.15 for lines above 170 cm⁻¹, and mostly by up to 0.4 for those from 90 to 150, and none under 90 was compared.", "The k-points can move a metal's low modes far: in our tests a denser mesh raised one by half in one metal, and made a large imaginary one real in another.", "The values leave out spin–orbit coupling."], "caution": "Some of these results are doubtful; see the notes after them.", "structure": {"cell": {"a": 5.548}, "sites": [["Ir", "8c", 0.25, 0.25, 0.25], ["P", "4a", 0, 0, 0]], "relaxed_in": "r²SCAN", "starting_structure": "a measured one from the Crystallography Open Database"}, "values": {"highest_mode_slope_cm-1_per_GPa": 2.9, "highest_mode_gruneisen_parameter": 2.72, "least_gruneisen_parameter_of_modes_from_50_cm-1": 2.26, "modes": [{"frequency_cm-1": 189, "symmetry": "T2g", "allowed_in": "Raman", "gruneisen_parameter": 2.26, "slope_cm-1_per_GPa": 1.4, "kinetic_energy_and_motion": "Ir 100%"}, {"frequency_cm-1": 323, "symmetry": "T1u", "allowed_in": "infrared", "gruneisen_parameter": 2.72, "slope_cm-1_per_GPa": 2.9, "kinetic_energy_and_motion": "P 93%; stretches Ir–P"}], "bulk_modulus_GPa": 301}, "measured": ["Measured: bulk modulus 306 GPa (cubic anti-fluorite (CaF2-type), 300 K, synchrotron powder XRD in diamond anvil cell)."], "ground_state": {"method": "r²SCAN", "program": "dft", "energy_above_hull_meV_per_atom": 0, "magnetic_order": "none"}, "notes_on_the_results": {"notes": ["If it's really a metal, free electrons largely hide the infrared lines.", "A separate calculation of its harmonic spectrum, by frozen waves, found no imaginary mode at its own wavevectors."]}, "run_times": {"this_property": ["r²SCAN relaxation in a fixed cell, 3 runs (3 atoms, 17×17×17 k-mesh, 1 step): 7 s each on 4 vCPUs (AMD EPYC), summing to 21 s.", "r²SCAN DFPT Γ-point phonons with their ground state, 3 runs (3 atoms, 17×17×17 k-mesh): 64 to 86 s each on 16 vCPUs (AMD EPYC), summing to 3.7 min.", "Together these used 60 vCPU-minutes."]}}